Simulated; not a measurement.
{"formula": "Ba2GeBiAs", "space_group": "P2_1/m", "property": "Bader charges", "method": {"name": "r²SCAN+rVV10, with Bader's analysis of the density", "program": "our DFT code", "known_error": "In our tests on over 100 crystals, our DFT code's and VASP's mean charges of an element differed by 0.01 e in the median, and by about 0.3 e at most, in perchlorates, where our DFT code's match a calculation with all the electrons."}, "notes": ["A Bader charge is not an oxidation state: in a salt it's usually smaller, and in an alloy it also counts how the atoms share the space.", "Our own script averages the atoms' charges, and gives any maximum of the density on a bond between two like atoms of a non-metal or metalloid to those atoms.", "Electrons between the atoms, as in an electride, count as an atom's unless the density has a maximum there.", "The values leave out spin–orbit coupling."], "values": {"mean_charges_e": {"Ba": 1.3, "Ge": -0.34, "Bi": -0.91, "As": -1.35}, "mean_basin_volumes_Å3": {"Ba": 30.8, "Ge": 27.3, "Bi": 52.7, "As": 39.7}}, "structure": {"cell": {"a": 7.725, "b": 4.728, "c": 10.344, "beta": 106.24}, "sites": [["Ba", "2e", 0.2339, 0.25, 0.407], ["Ba", "2e", 0.243, 0.25, 0.9806], ["Ge", "2e", 0.5277, 0.25, 0.8003], ["Bi", "2e", 0.6731, 0.25, 0.3103], ["As", "2e", 0.8395, 0.25, 0.8075]], "relaxed_in": "r²SCAN+rVV10", "starting_structure": "a calculated one from the Alexandria database"}, "ground_state": {"method": "r²SCAN+rVV10", "program": "our DFT code", "energy_above_hull_meV_per_atom": 62, "magnetic_order": "none"}, "notes_on_the_results": {"notes": ["The remaining notes are on the crystal's structure and ground state.", "Spin–orbit coupling takes the ground state's density of states at the Fermi level from 0.13 to 0.15 per eV per atom."]}, "run_times": {"this_property": ["Our DFT code, r²SCAN+rVV10 single point with Bader charges (10 atoms, 270 k-points): 24 s on 16 vCPUs (AMD EPYC)."]}}